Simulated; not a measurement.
{"formula": "Sc4RuCu2Ga", "space_group": "R-3m", "property": "surface energy and work function", "of": {"face": "(0 0 0 1)", "terminations": ["half a plane of Cu, with Sc at 0.81 Å beneath it as cut", "half a plane of Cu, with Sc at 1.05 Å beneath it as cut"]}, "method": {"name": "r²SCAN on a slab", "program": "dft", "known_error": "In our r²SCAN tests, work functions were 0.2 eV too low on average and up to 0.7 (37 faces of 16 crystals), and five elements' mean surface energies within 21% of measurement; compounds' are untested."}, "notes": ["The surface stress is rough: in our test on one face of a metal, it went from 0.8 to 1.9 N/m with the mesh and the thickness.", "The cut leaves half of one plane on each side, and a face that ends in a whole plane can have very different values.", "The cut breaks 21.9 Sc–Cu (2.77 to 2.91 Å), 16.4 Sc–Sc (3.24 Å), 8.2 Cu–Ga (3.24 Å), 8.2 Ru–Cu (3.27 Å), 5.5 Sc–Ga (2.91 Å) and 5.5 Sc–Ru (2.72 Å) bonds per nm², for the two new faces together.", "The slab's two sides differ, so its energy and stress are their means, and any pair of numbers is in the order of the terminations.", "The slab is bare and stoichiometric. A learned potential (PET-OMat) chose its cut and starting positions, from which r²SCAN relaxed it, with its middle held. A reconstruction may have been missed, and no other thickness was tried."], "values": {"mean_surface_energy_J_per_m2": 1.57, "work_function_eV": [3.1, 3.41], "mean_tensile_surface_stress_averaged_over_directions_N_per_m": 2.0, "outer_atoms_move_out_from_slab_middle_A": [{"Cu": -0.51}, {"Cu": -0.41}]}, "structure": {"cell": {"a": 4.596, "c": 22.612}, "sites": [["Sc", "6c", 0, 0, 0.1203], ["Sc", "6c", 0, 0, 0.3714], ["Ru", "3a", 0, 0, 0], ["Cu", "6c", 0, 0, 0.249], ["Ga", "3b", 0, 0, 0.5]], "relaxed_in": "r²SCAN", "starting_structure": "a calculated one from the Alexandria database", "slab": {"atoms": 32, "thickness_A": 15.1, "surface_cell": {"a": 4.6, "b": 7.96, "gamma": 90.0}}}, "ground_state": {"method": "r²SCAN", "program": "dft", "energy_above_hull_meV_per_atom": 0, "magnetic_order": "none"}, "notes_on_the_results": {"notes": ["Another cut of this face gives 1.57 J/m², as the mean of its two sides.", "Another cut of this face gives 1.68 J/m²."]}, "run_times": {"this_property": ["The learned potential PET-OMat, first guess at the structure, which DFT may not use (8 atoms): 6 s on 4 vCPUs (AMD EPYC).", "The learned potential PET-OMat, screening and relaxations of candidate slabs, 3 runs (at most 112 atoms): from 33 s (1 face) to 3.0 min (15 faces) on 16 vCPUs (AMD EPYC), summing to 4.3 min.", "r²SCAN relaxation in a fixed cell, 6 runs (cell with vacuum): from 22 s (16 atoms, 64 k-points, 5 steps) to 1.9 min (48 atoms, 20 k-points, 6 steps) on 16 vCPUs, summing to 6.5 min.", "r²SCAN single point, 7 runs: from 41 s (32 atoms, 84 k-points, cell with vacuum) to 75 s (48 atoms, 42 k-points, cell with vacuum) on 16 vCPUs, summing to 6.5 min.", "r²SCAN single point, 4 runs: from 36 s (16 atoms, 144 k-points, cell with vacuum) to 84 s (8 atoms, 1,428 k-points) on 4 vCPUs (AMD EPYC), summing to 4.0 min.", "Together these used 4.9 vCPU-hours.", "These runs were for 6 cuts of its faces together."]}}